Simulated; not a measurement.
{"formula": "PbBiVO5", "space_group": "P-1", "property": "large polarons", "method": {"name": "r²SCAN, by Fröhlich's model and Feynman's solution of it, from the band masses, the Born charges and the vibrations at Γ", "program": "dft", "known_error": "In our tests on six simple semiconductors and halides, the electrons' coupling lay within 20% of the value that follows from measurements in five (listed by Devreese, arXiv:cond-mat/0004497) and was half of it in CuCl (whose measured phonon we took from memory), and holes, edges of d or f bands and compounds of Pb, Bi or Po weren't tested."}, "notes": ["Spin–orbit coupling is left out. Where an edge is made of the levels of Pb or Bi, other than s levels, it can change that carrier's mass severalfold, and the other values change with the mass.", "Masses are in electron masses, at the polar phonons' energy from each band edge, and α is the Fröhlich coupling. The model leaves out short-range forces, which can trap a carrier whatever its α.", "Here k is in the reciprocal vectors of the cell that is given.", "The remaining notes are on the crystal's structure and ground state.", "With spin–orbit coupling a gap in r²SCAN is usually too narrow, so it needn't be nearer the real one than the gap without."], "structure": {"cell": {"a": 5.877, "b": 7.129, "c": 7.181, "alpha": 105.46, "beta": 111.28, "gamma": 99.47}, "sites": [["Pb", "2i", 0.1669, 0.1127, 0.3206], ["Bi", "2i", 0.4087, 0.7442, 0.9654], ["V", "2i", 0.1766, 0.6543, 0.3661], ["O", "2i", 0.0423, 0.4007, 0.2025], ["O", "2i", 0.0551, 0.2327, 0.6383], ["O", "2i", 0.2588, -0.0057, 0.9587], ["O", "2i", 0.3652, 0.6764, 0.622], ["O", "2i", 0.3717, 0.792, 0.2889]], "relaxed_in": "r²SCAN", "starting_structure": "a calculated one from the Materials Project"}, "values": {"electron_frohlich_coupling": null, "electron_polaron_binding_meV": null, "electron_polaron_mass_m_e": null, "hole_frohlich_coupling": 4.41, "hole_polaron_binding_meV": 214, "hole_polaron_mass_m_e": 6.8, "mean_longitudinal_polar_phonon_meV": 45}, "ground_state": {"method": "r²SCAN", "program": "dft", "energy_above_hull_meV_per_atom": 0, "magnetic_order": "none"}, "notes_on_the_results": {"notes": ["ε∞ is 4.84 and ε₀ is 23.7, and 1/ε∞ − 1/ε₀, as a mean over directions, is 0.164. The longitudinal polar modes that screen most lie between 21 and 109 meV. One mean stands for them only roughly.", "Electrons, at the zone-boundary point k = (0.5, 0.5, −0.5): the conductivity mass is 3.9, and α uses ⟨√m⟩² = 5.1. Summed over the polar modes, α is 6.84, and with a mean phonon of 45 meV the length √(ħ/2mω) is 4.1 Å. The polaron is bound by 352 meV, and its mass is 150. With the band's anisotropy, the coupling adds to the polaron's mass, to first order, as α = 10.46 would in a round band. By direction and band, the masses run from about 1.6 to 40 or more, so one mass stands for them only roughly. The polaron's binding and mass are unsure, since so strongly coupled a carrier may well trap itself and hop, which a large polaron's model doesn't describe. Many carriers would lie further from the edge than the band was followed, so the conductivity mass and the polaron's mass are rough. None of these numbers for the electrons counts as a value, since in some directions their band turns back short of the energy at which its mass is fitted, so that the fitted masses jump from one direction to the next, and since in r²SCAN another valley at a point near k = (−0.14, 0.13, 0.21), or a flat stretch of the band, lies within 0.05 eV of their edge, and the model leaves that out.", "Holes, at the zone-boundary point k = (0, 0.5, −0.5): the conductivity mass is 2.1, and α uses ⟨√m⟩² = 2.2. Summed over the polar modes, α is 4.41, and with a mean phonon of 45 meV the length √(ħ/2mω) is 6.2 Å. The polaron is bound by 214 meV, and its mass is 6.8. Another valley at a point near k = (0.3, −0.02, 0.02), 0.11 eV further from the gap, is left out.", "Each band within 0.12 eV of an edge is calculated out to 0.4 Å⁻¹ from it, and interpolated smoothly between the calculated directions. The conductivity mass is from the carriers' mean squared speed in those bands, by Boltzmann's weights. Their kT is set to two fifths of the phonons' energy, so that a parabolic band's current would be carried at that energy.", "For the coupling and the range of masses, a band is taken as a parabola in each direction, which understates α and the polaron's mass where it flattens further out. Where it doesn't reach the phonons' energy, the parabola is fitted where it comes nearest to that, and is rough. In the coupling, a split-off band counts by its Boltzmann factor at 300 K, or is left out if it's over 0.04 eV away and flat in some direction. A polaron's mass is the conductivity mass times the factor that Feynman's whole solution gives for the ellipsoid that best fits its band.", "The remaining notes are on the crystal's structure and ground state.", "Without spin–orbit coupling, a wide gap in r²SCAN of an oxide of Bi is typically within about 10% of the measured edge of absorption."]}, "run_times": {"this_property": ["r²SCAN DFPT Γ-point phonons, permittivity and Born charges with their ground state (16 atoms, 36 k-points, further k-points of its own for the field's response): 48 s on 16 vCPUs (AMD EPYC).", "r²SCAN single point with band energies, 2 runs (16 atoms, 36 k-points, bands at 189 k-points): 14 to 17 s each on 16 vCPUs (AMD EPYC).", "r²SCAN single point with band energies, 5 runs (16 atoms, 36 k-points): from 12 s (bands at 15 k-points) to 17 s (bands at 30 k-points) on 4 vCPUs (AMD EPYC), summing to 74 s.", "Together these used 26 vCPU-minutes."]}}